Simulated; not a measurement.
{"formula": "WMoS4", "space_group": "Cmm2", "property": "Raman spectrum", "method": {"name": "harmonic modes at Γ, from force constants by displacements in r²SCAN+rVV10, and Born charges and Raman tensors by perturbation theory in r²SCAN, with Placzek's formula for a powder's areas at 532 nm and 300 K, off resonance", "program": "The DFT code, with our own scripts for the modes, their symmetries and their areas", "known_error": "In our tests on 40 insulators, half of 110 measured Raman lines were met within 1.4%, and nine in ten within 7%; the line of largest area was the one that is measured strongest in 8 of 10 crystals (whose spectra we took from memory), and no efficiency was set against a measured one."}, "notes": ["Strongest means of largest area. Widths aren't calculated, and a narrow line may stand taller.", "Only a few kinds of bond are examined in naming a mode's motion, so it may also stretch others.", "Polar modes are given at their transverse frequencies, with only the Raman area that is scattered within about 15 cm⁻¹ of those. Their longitudinal and oblique waves scatter at other frequencies, and are left out of the lines, the total and the shares.", "Wavevectors q are in the reciprocal axes of the conventional cell. After ≡ comes the shortest equivalent one.", "The values leave out spin–orbit coupling."], "caution": "Some of these results are doubtful; see the notes after them.", "values": {"lines_allowed_by_symmetry": 15, "strongest_line_cm-1": 422, "strongest_line_percent_of_area": 35, "strongest_line_efficiency_1e-9_per_cm_per_sr": 1300, "total_efficiency_1e-9_per_cm_per_sr": 3700, "lines": [{"frequency_cm-1": 146, "symmetry": "B1", "area_percent_of_strongest": "<1", "kinetic_energy_and_motion": "Mo 35%, S 34%, W 31%"}, {"frequency_cm-1": 158, "symmetry": "B2", "area_percent_of_strongest": "<1", "kinetic_energy_and_motion": "Mo 39%, W 33%, S 28%"}, {"frequency_cm-1": 207, "symmetry": "A1", "area_percent_of_strongest": 4, "kinetic_energy_and_motion": "Mo 42%, W 40%, S 18%"}, {"frequency_cm-1": 289, "symmetry": "B2", "area_percent_of_strongest": 1, "kinetic_energy_and_motion": "S 100%"}, {"frequency_cm-1": 294, "symmetry": "A2", "area_percent_of_strongest": "<1", "kinetic_energy_and_motion": "S 100%"}, {"frequency_cm-1": 321, "symmetry": "A2", "area_percent_of_strongest": "<1", "kinetic_energy_and_motion": "S 100%"}, {"frequency_cm-1": 336, "symmetry": "B2", "area_percent_of_strongest": "<1", "kinetic_energy_and_motion": "S 98%; stretches W–S"}, {"frequency_cm-1": 344, "symmetry": "B1", "area_percent_of_strongest": 40, "kinetic_energy_and_motion": "S 75%, W 23%; stretches W–S"}, {"frequency_cm-1": 369, "symmetry": "A1", "area_percent_of_strongest": 5, "kinetic_energy_and_motion": "S 97%; stretches Mo–S"}, {"frequency_cm-1": 373, "symmetry": "A1", "area_percent_of_strongest": 67, "kinetic_energy_and_motion": "S 70%, Mo 18%; stretches W–S"}, {"frequency_cm-1": 377, "symmetry": "B2", "area_percent_of_strongest": "<1", "kinetic_energy_and_motion": "S 79%; stretches W–S"}, {"frequency_cm-1": 380, "symmetry": "B1", "area_percent_of_strongest": 41, "kinetic_energy_and_motion": "S 59%, Mo 39%; stretches Mo–S"}, {"frequency_cm-1": 413, "symmetry": "A1", "area_percent_of_strongest": 27, "kinetic_energy_and_motion": "S 84%; stretches Mo–S"}, {"frequency_cm-1": 422, "symmetry": "A1", "area_percent_of_strongest": 100, "kinetic_energy_and_motion": "S 99%; stretches W–S"}, {"frequency_cm-1": 458, "symmetry": "B2", "area_percent_of_strongest": "<1", "kinetic_energy_and_motion": "S 64%, Mo 29%; stretches Mo–S"}], "optical_modes_by_where_symmetry_allows_them": {"Raman": "2A2", "Raman and infrared": "5A1 + 3B1 + 5B2"}, "mean_electronic_permittivity": 10.95}, "structure": {"cell": {"a": 3.179, "b": 12.644, "c": 5.488}, "sites": [["W", "2a", 0, 0, 0], ["Mo", "2b", 0, 0.5, 0.4978], ["S", "4e", 0, 0.1233, 0.3318], ["S", "4e", 0, 0.3769, 0.833]], "relaxed_in": "r²SCAN+rVV10", "starting_structure": "a calculated one from the Open Quantum Materials Database"}, "ground_state": {"method": "r²SCAN+rVV10", "program": "dft", "energy_above_hull_meV_per_atom": 3, "magnetic_order": "none"}, "notes_on_the_results": {"notes": ["The line at 373 cm⁻¹ is 67% as strong as the strongest, so the calculation's error could make them change places.", "In the vibration at 422 cm⁻¹, with the largest move of an atom taken as 0.1 Å, the first-order changes of length include +0.05 to +0.07 Å for W–S (2.40 to 2.41 Å long) and +0.03 to +0.06 Å for Mo–S (2.41 Å long).", "With a least direct gap of only 1.80 eV in r²SCAN+rVV10, the Raman strengths are rough, and in our test a gap of 1.2 eV gave ZnO the wrong strongest line. They grow fast as a gap narrows, so any error in the gap shows in them, and a laser of 2.33 eV that is near the real gap, or above it, gives other strengths, by resonance.", "Its harmonic spectrum, by frozen waves, has a mode of 19i cm⁻¹ at the zone-boundary point q = (1, 0, 0) ≡ (0, 1, 0), so the crystal may distort at 0 K, and all of this is for the undistorted structure.", "The remaining notes are on the crystal's structure and ground state.", "At its size, the gap in r²SCAN+rVV10 is typically 20 to 40% too narrow, by our tests, and can be under half the real one."]}, "run_times": {"this_property": ["r²SCAN+rVV10 finite-difference Γ-point phonons with their ground state (6 atoms, 160 k-points): 29 s on 16 vCPUs (AMD EPYC).", "r²SCAN DFPT permittivity and Born charges with their ground state (6 atoms, 160 k-points, further k-points of its own for the field's response): 11 s on 16 vCPUs (AMD EPYC).", "r²SCAN DFPT Raman tensors and χ⁽²⁾ with their ground state (6 atoms, 245 k-points, 1,352-point k-mesh for the density and further k-points of its own for the field's response): 1.9 min on 16 vCPUs (AMD EPYC).", "Together these used 40 vCPU-minutes."]}}